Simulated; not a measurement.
{"formula": "Be2GeSiN4", "space_group": "I-4", "property": "spin–orbit splittings at the band edges", "method": {"name": "r²SCAN with spin–orbit coupling", "program": "dft", "known_error": "In our tests on 11 semiconductors with no atom heavier than tellurium, r²SCAN's split-off energies were typically 5% under the measured ones (in Carrier and Wei, arXiv:cond-mat/0403409), while its gaps are usually too narrow, and its spin splittings have had only one test against measurement (Sakano et al., arXiv:1205.3005)."}, "notes": ["The bands, and so the gap, were made self-consistent with spin–orbit coupling, with no atom moved.", "Coordinates of k are in the reciprocal axes of the conventional cell.", "The remaining notes are on the crystal's structure and ground state.", "The gap in r²SCAN is typically 20 to 30% too narrow, by our tests."], "values": {"r²SCAN_gap_without_the_coupling_eV": 4.05, "r²SCAN_gap_with_the_coupling_eV": 4.03, "valence_top_at": "Γ", "conduction_bottom_at": "zone-boundary point k = (0, 0, 1)", "valence_spin_splitting_meV": 0, "valence_spin_splitting_coefficient_α_eV_Å": "under 0.05", "conduction_spin_splitting_meV": 0, "conduction_spin_splitting_coefficient_α_eV_Å": "under 0.05"}, "structure": {"cell": {"a": 4.115, "c": 8.267}, "sites": [["Be", "2a", 0, 0, 0], ["Be", "2c", 0, 0.5, 0.25], ["Ge", "2b", 0, 0, 0.5], ["Si", "2d", 0, 0.5, 0.75], ["N", "8g", 0.2377, 0.2441, 0.8704]], "relaxed_in": "r²SCAN", "starting_structure": "a calculated one from the Open Quantum Materials Database"}, "ground_state": {"method": "r²SCAN", "program": "dft", "energy_above_hull_meV_per_atom": 7, "magnetic_order": "none"}, "notes_on_the_results": {"notes": ["Without the coupling, the valence edge at Γ has three levels within 129 meV. With it, the second pair of levels there lies 12 meV lower than the first, and the third 137 meV lower. The closest fit to one threefold level has a split-off energy of 20 meV. That doesn't count as a value, since unrelated levels can fit so small an energy by chance.", "Without the coupling, the conduction edge isn't a threefold level that lies clear of the other bands, so it gets no split-off energy.", "Spins at the valence edge: the band's two branches lie within 1 meV of each other. Near Γ they have no splitting that is linear in k, or one with a coefficient under 0.05 eV Å.", "Spins at the conduction edge: the band's two branches lie within 1 meV of each other. Near the zone-boundary point k = (0, 0, 1) they have no splitting that is linear in k, or one with a coefficient under 0.05 eV Å."]}, "run_times": {"this_property": ["r²SCAN+SOC single point with band energies (8 atoms, 128 k-points, with a search for the band edges): 9 s on 16 vCPUs (AMD EPYC)."]}}